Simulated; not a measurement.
{"formula": "Cs2Ag2USe4", "space_group": "C2/m", "property": "effective masses", "method": {"name": "r²SCAN+rVV10 without spin–orbit coupling or phonons, as the bare bands' conductivity masses, averaged over each edge's carriers at 300 K", "program": "The DFT code and BoltzTraP2 26.3.1"}, "notes": ["A carrier's mass is the harmonic mean over directions.", "The distance to the next band is the least at one k-point, among the states within 0.1 eV of the edge.", "The moments are held in their order, which a real crystal may have lost at 300 K. Another order, even of nearly the same energy, can halve or double a heavy mass.", "Values are capped at 50 mₑ. A heavier mass is only rough, and the interpolation's noise can make it far too light.", "In reality an actinide's 5f bands are much changed by spin–orbit coupling and by correlation, which are left out, so the figures for any edge that is made of them are only a rough guide.", "The remaining notes are on the crystal's structure and ground state.", "A partly filled 5f shell has several states in r²SCAN, and a calculation can end in one that is up to 0.1 eV per atom above the lowest, with another gap and another ranking of the magnetic orders.", "The ground state's moments on uranium are the spins alone, without the orbital moments that spin–orbit coupling brings. The real moments on uranium, and their order, may be quite different, or they may vanish.", "r²SCAN puts the filled 5f levels of uranium too high and the empty ones too low, so the real gap may be much wider than r²SCAN's.", "r²SCAN+rVV10 can choose the wrong magnetic order, or give one to a crystal that really has none."], "caution": "Some of these results are doubtful; see the notes after them.", "values": {"electron_mass_mₑ": 8.1, "electron_masses_by_direction_mₑ": {"along b": 3.1, "at 3° from the normal to the bc plane": 26, "at 3° from c": "over 50"}, "electron_density_of_states_mass_mₑ": 7.3, "effective_density_of_conduction_states_at_300_K_per_cm3": 4.9e+20, "distance_to_the_next_conduction_band_of_its_spin_eV": 0.13, "hole_mass_mₑ": 2.2, "hole_masses_by_direction_mₑ": {"along b": 0.76, "at 25° from [101]": 48, "at 9° from [10−1]": "over 50"}, "hole_density_of_states_mass_mₑ": 4.0, "effective_density_of_valence_states_at_300_K_per_cm3": 2e+20, "distance_to_the_next_valence_band_of_its_spin_eV": 0.31}, "structure": {"cell": {"a": 15.557, "b": 4.296, "c": 8.415, "beta": 108.69}, "sites": [["Cs", "4i", 0.1355, 0, 0.5682], ["Ag", "4i", 0.3185, 0, 0.0188], ["U", "2a", 0, 0, 0], ["Se", "4i", 0.1889, 0, 0.1788], ["Se", "4i", 0.4873, 0, 0.2239]], "relaxed_in": "r²SCAN+rVV10", "starting_structure": "a calculated one from the Alexandria database"}, "ground_state": {"method": "r²SCAN+rVV10", "program": "dft", "energy_above_hull_meV_per_atom": 0, "magnetic_order": "antiferromagnetic"}, "notes_on_the_results": {"notes": ["Electrons: 3.15 mₑ along b, 25.5 at 3° from the normal to the bc plane and 80 at 3° from c, with a harmonic mean of 8.12. Their density-of-states mass, with all bands and valleys, is 7.25 mₑ. At the edge's own wavevector, the next band of its spin lies 0.23 eV higher. Among the states within 0.1 eV of the edge, that vertical distance falls to about 0.13 eV.", "Holes: 0.76 mₑ along b, 48.4 at 25° from [101] and 330 at 9° from [10−1], with a harmonic mean of 2.23. Their density-of-states mass, with all bands and valleys, is 4.01 mₑ. At the edge's own wavevector, the next band of its spin lies 0.41 eV lower. Among the states within 0.1 eV of the edge, that vertical distance falls to about 0.31 eV.", "The gap of these bands, 0.68 eV, is well under HSE06's, 1.98, so their edges may be other states than the real ones, or have other shapes.", "The magnetic cell is twice as large as the crystal's primitive cell. That folds the bands, so the next band can be the same one, brought from another wavevector."], "on_the_method": {"known_error": "We have no test on magnets or on bands as narrow as its electrons', whose masses depend strongly on the functional, and whose real carriers often hop as small polarons."}}, "run_times": {"this_property": ["r²SCAN+rVV10 single point with band energies, 5 runs (18 atoms, 225 k-points, spin-polarised): from 18 min (bands at 36 k-points) to 25 min (bands at 320 k-points) on 16 vCPUs (Intel Xeon), summing to 1.8 h.", "BoltzTraP2, band interpolation and Boltzmann transport (18 atoms, 10 bands, 363 irreducible k-points): 6 s on 4 vCPUs (Intel Xeon).", "Together these used 29 vCPU-hours."]}}